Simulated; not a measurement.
{"formula": "V5B2As", "space_group": "I4/mcm", "property": "optical response and colour of a metal", "method": {"name": "r²SCAN", "program": "dft", "known_error": "In our tests on 21 metals, its reflectance near 633 nm missed the measured one by 4 percentage points in the median, but by 19 to 28 in copper, TiN and AuAl₂, and in an earlier test by 38 in VN."}, "notes": ["The spectrum is that of independent particles, without local fields or spin–orbit coupling. The free electrons' damping isn't calculated, but taken as 0.1 eV. The transitions between bands are smeared by 0.1 eV, and their lifetimes, which would smooth peaks and dips, are left out.", "A reflectance is a flat surface's at normal incidence, and the colour is that of its mirror reflection in daylight. They and ε are means over polarisations. The film is free-standing and has that mean ε, and the sunlight is AM1.5G. The sphere is far smaller than the wavelength, and a value for a range is a mean over photon energy.", "The lowest plasmon is taken as the first energy at which ε₁ rises through zero with an ε₂ under 2, or under 5 if that zero is sharp. The strongest peak of energy loss can lie far higher. Over 8 eV ε₁ often grazes zero, so the plasmon can be many eV wide, and another zero could have counted. Its energy hasn't been tested against measurement."], "structure": {"cell": {"a": 5.774, "c": 10.757}, "sites": [["V", "4c", 0, 0, 0], ["V", "16l", 0.1677, 0.6677, 0.1362], ["B", "8h", 0.384, 0.884, 0], ["As", "4a", 0, 0, 0.25]], "relaxed_in": "r²SCAN", "starting_structure": "a calculated one from the Alexandria database"}, "values": {"unscreened_plasma_energy_of_free_electrons_eV": 2.78, "least_unscreened_plasma_energy_over_polarisations_eV": 2.7, "polarisation_of_plasmon_and_onset": "none, as they are those of the mean ε", "lowest_plasmon_eV": 22.52, "interband_onset_eV": null, "reflectance_percent": {"450 nm": 51, "550 nm": 52, "633 nm": 56, "650 nm": 56}, "permittivity_at_633_nm": {"ε1": 1.2, "ε2": 24}, "interband_ε2": {"0.5 eV": 76, "0.75 eV": 58, "1 eV": 40, "1.25 eV": 32, "1.5 eV": 29, "2 eV": 23, "3 eV": 15, "5 eV": 11}, "colour_CIELAB": {"L*": 78, "a*": 2, "b*": 2, "C*": 3}, "sunlight_absorbed_by_an_opaque_piece_percent": 43, "daylight_through_a_10_nm_film_percent": 22, "width_of_hyperbolic_range_eV": 0.0, "absorption_of_a_small_sphere_in_water_um2_per_um3": {"400 to 700 nm": 13, "700 to 1350 nm": 4.5}, "mean_interband_ε2_from_800_to_2500_nm": 45}, "ground_state": {"method": "r²SCAN", "program": "dft", "energy_above_hull_meV_per_atom": 0, "magnetic_order": "none"}, "notes_on_the_results": {"notes": ["The free electrons' plasma energy is 2.78 eV (2.7 across c and 2.9 along c). The mean ε₁ first rises through zero at 0.57 eV, but with an ε₂ of 72 that is too damped to count as a plasmon. The lowest zero that is sharp, or has little loss, is the plasmon at 22.52 eV.", "The mean ε₂ of the transitions between bands is already over 1 at 0.3 eV, the lowest energy that is looked at, so no onset is given. A clear window, in which it stays under 1 just above the plasmon, is looked for only where the plasmon lies under 5 eV.", "The absorption of a small sphere of it in water has no strong, clear peak between 0.5 and 5 eV, but rises to 44 μm² per μm³ by 5 eV. The sphere's plasmon needs ε₁ near −3.5 and a small ε₂.", "From 0.36 eV to 1.37 eV, ε₁ is negative for one polarisation and positive for another, and that is the widest of several such stretches. But to count as hyperbolic it has to be larger in size than ε₂ in both, and no such range is 0.05 eV wide. Within that stretch it comes nearest at 1.16 eV, where ε is 5.0 + 35i across c and −4.2 + 31i along c."]}, "run_times": {"this_property": ["r²SCAN single point with independent-particle optics (16 atoms, 392 k-points, 196-point k-mesh for the optics, 196 bands, k·p interpolation between the k-points): 1.9 min on 4 vCPUs (AMD EPYC)."]}}